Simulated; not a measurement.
{"step": "Ru(EtCp)(dmpd)* → Ru(cyclo[C(CHCH3)CHCHCHCH])(dmpd)* + H*", "covered_by": "CO*, 12 in the cell, or 7.5 a nm²", "abbreviations": {"dmpd": "2,4-dimethylpentadienyl, C7H11", "EtCp": "ethylcyclopentadienyl, C7H9"}, "face": "Ru(0001)", "about": "Part of a network of reactions for the thermal atomic layer deposition of Ru on itself. The slab was cut from the crystal at rev-vdW-DF2's lattice (a = 2.711, c = 4.276 Å), and is 6.4 Å thick, with its lowest 50% of atoms held. In rev-vdW-DF2's tests of this slab with Cl, CO and an adatom, a finer k-mesh than the energies' moved an energy of adsorption by up to 0.01 eV (0.5%), a wider cell (where the site was the same) by 0.01 eV (0.6%), and more held layers by 0.07 eV (3.3%), where the percentages are of those energies' mean size.", "method": "Plane-wave PAW DFT in our DFT code. rev-vdW-DF2 made the structures and vibrations, from starts that learned potentials proposed, and r²SCAN+rVV10, optB88-vdW and RPBE are single points on those structures. optB88-vdW is close kin to rev-vdW-DF2, so their agreement shows little. RPBE has no dispersion, so it binds large fragments too weakly, to the slab and to each other. A star marks what is adsorbed. Energies are electronic, with no zero-point energy unless they say so. PET-MAD ran with D3 dispersion. The slab is Ru100, with its lowest 50 atoms held, in a cell of 1.59 nm² by 27.5 Å, with a dipole correction. Its k-mesh is 2×2 shifted for structures and 3×3 shifted for energies, which are extrapolated from a Gaussian smearing of 0.2 eV. Each energy had a search for lower electronic states. rev-vdW-DF2's also tested for a magnet, and the other methods have spin only where it found one. In a bond or a structure the slab's atoms are marked (s) and the layer's (l), and z is from the slab's highest atom under the layer alone. Atoms count as bonded within 1.22 times the sum of their covalent radii plus 0.1 Å, and hollows of different stacking aren't told apart. Wavenumbers are with the slab held still, so by the reduced mass the stretch of a bond to one of its atoms is too low, by up to about half where that atom is much the lighter. The layer is held still too, so the stretch of a heavy atom's bond to one of its light atoms can be several times too low. The layer's copies are spectators, and whatever the equation names is added to them. Every structure has that same count, which stay whole on the slab but are arranged anew, and its energy is taken against the layer alone, as its own search arranged it, which needn't be the lowest way. What is added can squeeze the spectators into the rest of a small cell, which can cost more than on a wide face at this coverage. Only a metal atom that is added, bare or in a complex, may bond to spectators, and not if one of its ligands is their like. Any other bond to one counts as another species, and so as another step. Whether such a layer would form, or last at a process's temperature, isn't tested here. Each reactant and product is at its lowest found, in a cell of its own with the whole layer. But Ru(EtCp)(dmpd)* was sought by landing the free molecule, so a lower form may lie behind a barrier. A path may pass through such a form, and the values still count from the given one.", "the_layer_alone_in_rev-vdW-DF2": {"copies_by_their_bonds": {"C to 1 Ru": 9, "C to 3 Ru": 3}}, "search": "The learned potential PET-MAD began 18 scans and 40 guesses with the bonds half made, tried tops in 96 further arrangements of the spectators, and refined the lowest. DFT tried 3 of its lowest paths, and a lower one may exist. Moves between sites, of the spectators too, are taken to be faster than the step.", "known_errors": ["Against 15 barriers of small molecules on Ru, Rh, Ir and NiAl, derived from measurements (three are those of functionals that match molecular beams, one of them RPBE), the mean absolute error was 0.41 eV (46% of the mean size) in rev-vdW-DF2, 0.50 (55%) in r²SCAN+rVV10, 0.35 (39%) in optB88-vdW and 0.16 (18%) in RPBE. On average rev-vdW-DF2 put the 7 from the gas 0.56 eV (77%) too low, the 5 splittings on the surface 0.29 eV (31%) too low and the 3 recombinations 0.28 eV (22%) too high. In rev-vdW-DF2, 29 differences between them of over 0.2 eV (0.87 on average) were 58% off, and 86% had the right sign. So rev-vdW-DF2 missed our pass mark (0.2 eV and 25%, with differences under 50% off and 85% right in sign). RPBE met it. Trends between faces are barely tested. No measured case had a halogen, a precursor or a large ligand, or was on Mo or a silicide.", "In all 26 whole reactions that were checked against tabulated enthalpies (of metal halides, carbonyls and RuO₄), all four methods put the way from the gaseous precursor to the film too far uphill, by a mean 1.6 to 1.9 eV a molecule (47% to 57% of the mean size). Their spread doesn't show this error, and how it's shared among the steps is unknown.", "That check is of clean faces. Among spectators only two values were checked, water's binding among O on Ru and CO's barrier to burning among O on Rh (with 0.44 of a layer, against the measured 0.5), and the mean absolute error was 0.18 eV (20% of the mean size) in rev-vdW-DF2, 0.33 (37%) in r²SCAN+rVV10, 0.18 (21%) in optB88-vdW and 0.27 (30%) in RPBE. These are too few for a pass.", "A lower arrangement may exist. A fragment that is no step's reactant has seldom had such a start.", "Of 161 random states and tops on covered faces, a search twice as long from another seed found one lower by over 0.1 eV for 29 (18%), by 1.12 eV at most, and only a higher one for 25. It found one for 1 of the 2 that had none.", "In 14 random cases with no spin in the narrower cells, VASP's r²SCAN+rVV10 gave the saddles' heights over their two ends within 0.008 eV of this program's on average (1.0% of their mean size), and 0.04 eV at worst."], "outcome": "The top is a saddle that was converged on DFT's forces, with a negative curvature along its mode. DFT relaxations from its two sides gave the structures before and after it. Those could stop at 0.05 eV/Å, so either may be a shelf and no true minimum.", "top_above_the_reactants_eV": {"covered": {"rev-vdW-DF2": 0.31, "r²SCAN+rVV10": 0.43, "optB88-vdW": 0.46, "RPBE": 0.47, "range": "0.16 eV, 38% of their mean size (0.15 eV without RPBE)"}, "clean": {"rev-vdW-DF2": 0.31, "r²SCAN+rVV10": 0.33, "optB88-vdW": 0.43, "RPBE": 0.55}}, "top_above_the_free_molecule_eV": {"covered": {"rev-vdW-DF2": -1.57, "r²SCAN+rVV10": -1.83, "optB88-vdW": -1.28, "RPBE": 2.58, "range": "4.41 eV, 243% of their mean size (0.55 eV without RPBE)", "signs": "differ, but only by RPBE's"}, "clean": {"rev-vdW-DF2": -1.19, "r²SCAN+rVV10": -1.6, "optB88-vdW": -1.06, "RPBE": 1.18}}, "rise_of_the_top_from_the_clean_face_eV": {"rev-vdW-DF2": -0.38, "r²SCAN+rVV10": -0.23, "optB88-vdW": -0.21, "RPBE": 1.4, "range": "1.78 eV, 321% of their mean size (0.17 eV without RPBE)", "signs": "differ, but only by RPBE's"}, "rates": {"about": "By transition-state theory, at kT/h over the highest in free energy of the top and the two sides, with no tunnelling, diffusion or count of equivalent paths. Where two fragments meet, a constant is per site, and is to be multiplied by both coverages. The adsorbate's atoms vibrate harmonically on a rigid slab, with imaginary modes and those under 50 cm⁻¹ raised to that, which understates the entropy of what is loosely bound. They leave out the layer's own vibrations and the entropy of its arrangements. The products apart have no energy here, so no rise to them is counted.", "°C": [200, 300, 400], "forward": {"rev-vdW-DF2_zero_point_change_to_the_top_eV": -0.14, "rev-vdW-DF2_prefactor_over_the_top_at_300_°C_per_s": "8.2e+12", "log10_rate_constant_per_s": {"rev-vdW-DF2": [10.9, 11.3, 11.7], "r²SCAN+rVV10": [9.7, 10.3, 10.8], "optB88-vdW": [9.3, 10.0, 10.6], "RPBE": [9.2, 10.0, 10.5], "range": [1.7, 1.3, 1.2], "range_without_RPBE": [1.6, 1.3, 1.1]}}, "from_the_gas": {"about": "Of an ideal gas that is trapped at every collision, and then either leaves or takes this step, on 15 sites a nm². It assumes a free way to where the path begins, which may be a ready hole in the layer, so the real chance may be orders of magnitude lower.", "collisions_per_site_and_s_at_10_Pa": [4700.0, 4300.0, 4000.0], "log10_chance_per_collision_if_the_way_in_is_free": {"rev-vdW-DF2": [0.0, 0.0, 0.0], "r²SCAN+rVV10": [0.0, 0.0, 0.0], "optB88-vdW": [0.0, 0.0, 0.0], "RPBE": [-32.2, -27.5, -24.1], "range": [32.2, 27.5, 24.1], "range_without_RPBE": [0.0, 0.0, 0.0]}}}, "in_rev-vdW-DF2": {"apart": {"Ru(EtCp)(dmpd)*": "C to 1 Ru (×3); H to 1 Ru", "H*": "H to 3 Ru"}, "along_the_path": {"before": {"eV_against_the_top_on_the_structures_mesh": -0.31, "parting_C24–H26_Å": 1.15, "bonded": "H to 1 Ru; C to 1 Ru (×4)"}, "top": {"eV_against_the_top_on_the_structures_mesh": 0.0, "parting_C24–H26_Å": 1.51, "bonded": "C to 1 Ru (×5); H to 1 Ru"}, "after": {"eV_against_the_top_on_the_structures_mesh": -0.51, "parting_C24–H26_Å": 2.36, "bonded": "C to 1 Ru (×5); H to 3 Ru"}}, "at_the_top": {"bonds_to_the_slab_Å": {"C24–Ru(s)": [2.37], "H26–Ru(s)": [1.68], "C28–Ru(s)": [2.25], "C30–Ru(s)": [2.48], "C32–Ru(s)": [2.4], "C34–Ru(s)": [2.27]}, "own_bonds_Å": {"Ru1–C2": 2.14, "Ru1–C5": 2.17, "C2–C5": 1.43, "C5–C6": 1.51, "Ru1–C10": 2.19, "C5–C10": 1.43, "Ru1–C12": 2.16, "C10–C12": 1.44, "Ru1–C13": 2.15, "C12–C13": 1.43, "C12–C16": 1.51, "C20–C24": 1.52, "Ru1–C27": 2.32, "C24–C27": 1.47, "Ru1–C28": 2.33, "C27–C28": 1.47, "Ru1–C30": 2.24, "C28–C30": 1.48, "Ru1–C32": 2.23, "C30–C32": 1.46, "Ru1–C34": 2.27, "C27–C34": 1.47, "C32–C34": 1.48}, "bader_charge_e": 0.35, "bader_charges_e": {"Ru1": 0.7, "C2": -0.1, "C5": -0.06, "C6": 0.03, "C10": -0.1, "C12": -0.06, "C13": -0.1, "C16": 0.03, "C20": 0.02, "C24": -0.08, "C27": -0.11, "C28": -0.21, "C30": -0.18, "C32": -0.21, "C34": -0.23}, "work_function_eV": {"the_layer_alone": 6.45, "with_it": 5.08}, "wavenumbers_cm-1": "876i 39 43 47 87 91 104 109 127 151 157 172 176 200 204 222 229 253 277 295 313 348 367 407 420 421 427 442 444 507 514 530 541 570 598 611 749 770 794 797 801 818 846 850 873 875 924 936 944 947 956 969 976 983 992 995 1012 1013 1016 1028 1044 1086 1143 1176 1181 1236 1265 1273 1284 1337 1344 1358 1360 1365 1371 1373 1417 1430 1433 1435 1441 1442 1450 1466 1479 1832 2939 2940 2956 2988 2997 3001 3023 3025 3028 3032 3034 3047 3047 3105 3110 3116 3117 3124 3131", "to_the_nearest_spectators_Å": ["H33–O(l) 2.17", "H35–O(l) 2.27", "H29–O(l) 2.28"], "structure_Å": "Ru1 0.00 0.00 4.05; C2 -0.17 -1.70 5.33; H3 0.75 -1.87 5.89; H4 -0.56 -2.61 4.87; C5 -1.14 -0.73 5.74; C6 -2.61 -1.05 5.70; H7 -2.92 -1.45 6.68; H8 -2.83 -1.83 4.96; H9 -3.23 -0.17 5.48; C10 -0.75 0.62 6.01; H11 -1.58 1.32 6.20; C12 0.52 1.23 5.75; C13 1.64 0.43 5.36; H14 1.95 -0.46 5.90; H15 2.48 0.98 4.92; C16 0.61 2.73 5.71; H17 0.99 3.09 6.68; H18 -0.36 3.21 5.52; H19 1.32 3.07 4.94; C20 -2.55 2.51 3.30; H21 -1.85 3.30 3.02; H22 -3.56 2.94 3.34; H23 -2.28 2.14 4.30; C24 -2.50 1.33 2.33; H25 -3.26 0.57 2.56; H26 -3.28 2.17 1.35; C27 -1.18 0.68 2.17; C28 0.14 1.32 2.13; H29 0.34 2.34 2.48; C30 1.16 0.26 2.15; H31 2.21 0.42 2.39; C32 0.49 -1.03 2.13; H33 0.95 -1.98 2.43; C34 -0.97 -0.77 2.14; H35 -1.72 -1.49 2.46; Ru(s) -2.60 1.50 -0.04; Ru(s) 0.11 1.50 -0.12; Ru(s) 1.43 -0.81 -0.07; Ru(s) -1.24 -0.83 -0.12; O(l) 1.60 -4.03 2.68; O(l) -3.91 -2.09 2.54; O(l) 0.07 4.60 2.56"}}, "notes": ["In RPBE the reactant lies above the free molecule at this structure, so barriers and rates from that state mean little there."], "doubts": ["The barrier to getting through the layer from the gas has no estimate here, and may be what limits this step."], "run_times": ["a search for a fragment's layers with the learned potential PET-MAD (162 atoms): 6,387 s on 16 vCPUs (Intel Xeon).", "anneals by molecular dynamics, and relaxations with a learned potential, and not DFT (124 atoms): 108 s on one shared H100.", "relaxations with a learned potential, and not DFT (124 atoms): 2 s on one shared H100.", "rev-vdW-DF2 relaxation of a slab in our DFT code, 4 runs (124 atoms): 232 to 694 s each on 16 vCPUs (AMD EPYC).", "rev-vdW-DF2 single point on a slab in our DFT code, with a search for lower electronic states, 3 runs (124 atoms): 91 to 3,045 s each on 16 vCPUs (AMD EPYC, Intel Xeon).", "a search for a fragment's poses with the learned potential PET-MAD (135 atoms): 786 s on 16 vCPUs (AMD EPYC).", "a search for a step's saddles with the learned potential PET-MAD, 2 runs (135 to 159 atoms): 1,796 to 2,336 s each on 16 vCPUs (AMD EPYC, Intel Xeon).", "a search for a fragment's poses among spectators with the learned potential PET-MAD (159 atoms): 838 s on 16 vCPUs (Intel Xeon).", "rev-vdW-DF2 search for a saddle and its ends in our DFT code, with the learned potential PET-MAD choosing the steps (159 atoms): 2,424 s on 16 vCPUs (AMD EPYC).", "r²SCAN+rVV10 single point on a slab in our DFT code, with a search for lower electronic states, 2 runs (124 to 159 atoms): 581 to 1,275 s each on 16 vCPUs (AMD EPYC, Intel Xeon).", "optB88-vdW single point on a slab in our DFT code, with a search for lower electronic states, 2 runs (124 to 159 atoms): 166 to 215 s each on 16 vCPUs (AMD EPYC, Intel Xeon).", "RPBE single point on a slab in our DFT code, with a search for lower electronic states, 2 runs (124 to 159 atoms): 146 to 228 s each on 16 vCPUs (AMD EPYC, Intel Xeon).", "a run of our DFT code that needed more memory (159 atoms): 882 s on 16 vCPUs (Intel Xeon).", "rev-vdW-DF2 single point on a slab in our DFT code, with a search for lower electronic states (159 atoms): 841 s on 32 vCPUs (AMD EPYC).", "rev-vdW-DF2 force constants of an adsorbate by finite differences in our DFT code, 6 runs (159 atoms): 1,222 to 4,423 s each on 16 vCPUs (AMD EPYC, Intel Xeon)."]}